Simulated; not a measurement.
{"formula": "C26H36N2O2", "space_group": "P-1", "property": "spin–orbit splittings at the band edges", "method": {"name": "r²SCAN with spin–orbit coupling", "program": "dft", "known_error": "In our tests on 11 semiconductors with no atom heavier than tellurium, r²SCAN's split-off energies were typically 5% under the measured ones (in Carrier and Wei, arXiv:cond-mat/0403409), while its gaps are usually too narrow, and its spin splittings have had only one test against measurement (Sakano et al., arXiv:1205.3005)."}, "notes": ["The bands, and so the gap, were made self-consistent with spin–orbit coupling, with no atom moved.", "The crystal has an inversion, which with time reversal keeps every level twofold, so no band's spins are split.", "Coordinates of k are in the reciprocal axes of the conventional cell.", "The remaining notes are on the crystal's structure and ground state.", "In a crystal of molecules, the gap in r²SCAN+rVV10 was typically 35 to 45% narrower than by G₀W₀ in our tests."], "structure": {"cell": {"a": 5.228, "b": 7.395, "c": 13.481, "alpha": 84.51, "beta": 82.65, "gamma": 84.83}, "sites": [["C", "2i", 0.0161, 0.265, 0.4689], ["C", "2i", 0.0227, 0.9336, 0.5461], ["C", "2i", 0.057, 0.9531, 0.2839], ["C", "2i", 0.1462, 0.4746, 0.7834], ["C", "2i", 0.226, 0.8715, 0.1097], ["C", "2i", 0.2566, 0.8597, 0.211], ["C", "2i", 0.2972, 0.2857, 0.425], ["C", "2i", 0.3213, 0.1783, 0.3334], ["C", "2i", 0.3591, 0.3482, 0.8216], ["C", "2i", 0.3563, 0.7914, 0.9324], ["C", "2i", 0.3965, 0.3306, 0.9229], ["C", "2i", 0.3969, 0.777, 0.0411], ["C", "2i", 0.4653, 0.7485, 0.2451], ["H", "2i", -0.0092, 0.5017, 0.8436], ["H", "2i", 0.0237, 0.7043, 0.4529], ["H", "2i", 0.0496, 0.9345, 0.7572], ["H", "2i", 0.0853, 0.1425, 0.6833], ["H", "2i", 0.0636, 0.4199, 0.7234], ["H", "2i", 0.0632, 0.9563, 0.0838], ["H", "2i", 0.1139, 0.6422, 0.5735], ["H", "2i", 0.2184, 0.9476, 0.564], ["H", "2i", 0.167, 0.7472, 0.9233], ["H", "2i", 0.2195, 0.6051, 0.7523], ["H", "2i", 0.2377, 0.2607, 0.2714], ["H", "2i", 0.2607, 0.4056, 0.9751], ["H", "2i", 0.343, 0.4269, 0.4064], ["H", "2i", 0.3645, 0.9316, 0.899], ["H", "2i", 0.3806, 0.832, 0.3743], ["H", "2i", 0.4269, 0.2236, 0.4784], ["H", "2i", 0.5029, 0.7059, 0.8895], ["H", "2i", 0.52, 0.1325, 0.3055], ["O", "2i", 0.5012, 0.2692, 0.6557], ["N", "2i", 0.1691, 0.0198, 0.3666]], "relaxed_in": "r²SCAN+rVV10", "starting_structure": "a measured one from the Crystallography Open Database"}, "values": {"r²SCAN_gap_without_the_coupling_eV": 3.86, "r²SCAN_gap_with_the_coupling_eV": 3.85, "valence_top_at": "Γ", "conduction_bottom_at": "near k = (0.08, 0.33, 0.25)", "valence_spin_splitting_meV": 0, "valence_spin_splitting_coefficient_α_eV_Å": 0, "conduction_spin_splitting_meV": 0, "conduction_spin_splitting_coefficient_α_eV_Å": 0}, "ground_state": {"method": "r²SCAN+rVV10", "program": "dft", "energy_above_hull_meV_per_atom": 119, "magnetic_order": "none"}, "notes_on_the_results": {"notes": ["Without the coupling, neither edge is a threefold level that lies clear of the other bands, so no split-off energy is given.", "The remaining notes are on the crystal's structure and ground state.", "Its volume ends 6% smaller than in the measured structure from which it began. The calculation leaves out thermal and zero-point expansion."]}, "run_times": {"this_property": ["r²SCAN single point, 2 runs (66 atoms): 6 s (24 k-points) and 15 s (84 k-points) on 16 vCPUs (AMD EPYC).", "r²SCAN single point with band energies, 3 runs (66 atoms, 24 k-points): from 8 s (bands at 31 k-points) to 49 s (bands at 110 k-points) on 16 vCPUs, summing to 66 s.", "r²SCAN+SOC single point with band energies (66 atoms, 24 k-points, with a search for the band edges over many further k-points): 27 s on 16 vCPUs (Intel Xeon).", "Together these used 30 vCPU-minutes."]}}